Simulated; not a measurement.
{"formula": "Ca2ZnCrN4", "space_group": "Pmn2_1", "property": "band gap", "method": {"name": "HSE06, without phonons or spin–orbit coupling, but for the values that name the coupling", "program": "dft", "known_error": "In our tests on eight compounds of Cr, Fe, Co or Ni without moments, HSE06's gap was always wider than the measured one, by 0.5 to 2.3 eV, about as much as it lay above plain r²SCAN's."}, "notes": ["HSE06's band edges were sought on its k-mesh, at points where the ground state's bands lie at or near their edges, and where its own levels pointed to a narrower gap. So a place that symmetry doesn't fix is usually taken from those bands, and is only rough.", "Coordinates of k are in the reciprocal axes of the conventional cell."], "structure": {"cell": {"a": 6.658, "b": 5.703, "c": 5.57}, "sites": [["Ca", "4b", 0.2474, 0.2279, 0], ["Zn", "2a", 0, 0.7674, 0.0194], ["Cr", "2a", 0, 0.2055, 0.5236], ["N", "2a", 0, 0.0414, 0.2633], ["N", "2a", 0, 0.9977, 0.7478], ["N", "4b", 0.2215, 0.3647, 0.5513]], "relaxed_in": "r²SCAN", "starting_structure": "a calculated one from the Alexandria database"}, "values": {"band_gap_eV": 1.97, "gap_type": "indirect", "valence_top_at": "Γ", "conduction_bottom_at": "zone-boundary point k = (0, 0.5, 0)", "least_direct_gap_eV": 2.14, "least_direct_gap_at": "near k = (0, 0.16, 0)", "band_gap_with_spin_orbit_eV": 1.97}, "ground_state": {"method": "r²SCAN", "program": "dft", "energy_above_hull_meV_per_atom": 48, "band_gap_eV": 1.18, "magnetic_order": "none"}, "notes_on_the_results": {"notes": ["Spin–orbit coupling doesn't change the gap in r²SCAN on this structure, and so is taken not to change HSE06's."]}, "run_times": {"this_property": ["HSE06 single point with band energies (16 atoms, 90 k-points, bands at 9 k-points): 33 s on 16 vCPUs (AMD EPYC).", "r²SCAN+SOC single point with band energies (16 atoms, 48 k-points, with a search for the band edges over many further k-points): 40 s on 16 vCPUs (AMD EPYC).", "Together these used 19 vCPU-minutes.", "Of these, the runs added for a study of the band edges with spin–orbit coupling (methods run: r²SCAN+SOC) used 11 vCPU-minutes.", "A calculation may also rest on runs that weren't added for it."]}}